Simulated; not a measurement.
{"formula": "TiC2N6H12F6", "space_group": "C2/m", "property": "effective masses", "method": {"name": "r²SCAN+rVV10 without spin–orbit coupling or phonons, as the bare bands' conductivity masses, averaged over each edge's carriers at 300 K", "program": "The DFT code and BoltzTraP2 26.3.1", "known_error": "We have no test on crystals of molecules or on bands as narrow as its electrons', whose masses depend strongly on the functional, and whose real carriers often hop as small polarons."}, "notes": ["A carrier's mass is the harmonic mean over directions.", "The distance to the next band is the least at one k-point, among the states within 0.1 eV of the edge.", "Values are capped at 50 mₑ. A heavier mass is only rough, and the interpolation's noise can make it far too light.", "Coordinates of k are in the reciprocal axes of the conventional cell.", "The remaining notes are on the crystal's structure and ground state.", "In a crystal of molecules, the gap in r²SCAN+rVV10 was typically 35 to 45% narrower than by G₀W₀ in our tests."], "structure": {"cell": {"a": 12.844, "b": 7.343, "c": 5.889, "beta": 114.96}, "sites": [["Ti", "2a", 0, 0, 0], ["C", "4i", 0.2736, 0, 0.7251], ["N", "4i", 0.3775, 0, 0.7266], ["N", "8j", 0.2211, 0.157, 0.7208], ["H", "8j", 0.0796, 0.3816, 0.2591], ["H", "8j", 0.1438, 0.1587, 0.7284], ["H", "8j", 0.2363, 0.2235, 0.2577], ["F", "4i", 0.1601, 0, 0.175], ["F", "8j", 0.0126, 0.1808, 0.7887]], "relaxed_in": "r²SCAN+rVV10", "starting_structure": "a calculated one from the Materials Project"}, "values": {"electron_mass_mₑ": "over 50", "electron_masses_by_direction_mₑ": {"at 4° from c": "over 50", "along b": "over 50", "at 4° from the normal to the bc plane": "over 50"}, "electron_density_of_states_mass_mₑ": 45, "effective_density_of_conduction_states_at_300_K_per_cm3": 7.6e+21, "conduction_bottom_at": "zone-boundary point k = (0.5, 0.5, 0)", "distance_to_the_next_conduction_band_eV": 0.0, "hole_mass_mₑ": 2.5, "hole_masses_by_direction_mₑ": {"along b": 1.4, "along c": 2.1, "normal to the bc plane": "over 50"}, "hole_density_of_states_mass_mₑ": 4.4, "effective_density_of_valence_states_at_300_K_per_cm3": 2.3e+20, "valence_top_at": "Γ", "distance_to_the_next_valence_band_eV": 0.16}, "ground_state": {"method": "r²SCAN+rVV10", "program": "dft", "energy_above_hull_meV_per_atom": 2, "magnetic_order": "none"}, "notes_on_the_results": {"notes": ["The conduction band comes within 0.02 eV of its bottom at Γ too.", "Electrons, whose edge lies at the zone-boundary point k = (0.5, 0.5, 0): 96 mₑ at 4° from c, 420 along b and 460 at 4° from the normal to the bc plane, with a harmonic mean of 200. Their band comes within 0.02 eV of that edge at Γ, where the gap counts as direct. Their density-of-states mass, with all bands and valleys, is 45.2 mₑ. At the edge's own wavevector, the next band lies 0.02 eV higher. Among the states within 0.1 eV of the edge, that vertical distance falls to zero.", "Holes, whose edge lies at Γ: 1.37 mₑ along b, 2.08 along c and 210 normal to the bc plane, with a harmonic mean of 2.47. Their density-of-states mass, with all bands and valleys, is 4.37 mₑ. At the edge's own wavevector, the next band lies 0.41 eV lower. Among the states within 0.1 eV of the edge, that vertical distance falls to about 0.16 eV.", "The remaining notes are on the crystal's structure and ground state.", "The crystal's relaxation began in space group Cm with 27 atoms in the primitive cell, and ended within 0.03 Å of the higher symmetry of space group C2/m."]}, "run_times": {"this_property": ["r²SCAN+rVV10 single point with band energies, 5 runs (27 atoms, 36 k-points): from 8 s (bands at 73 k-points) to 16 s (bands at 320 k-points) on 16 vCPUs (AMD EPYC), summing to 58 s.", "BoltzTraP2, band interpolation and Boltzmann transport (27 atoms, 6 bands, 457 irreducible k-points): 6 s on 4 vCPUs (AMD EPYC).", "Together these used 16 vCPU-minutes."]}}